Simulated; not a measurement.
{"formula": "Pd5AuGa6", "space_group": "Cmmm", "property": "electric field gradients and quadrupole couplings", "method": {"name": "r²SCAN", "program": "our DFT code", "known_error": "These runs use's own PAW data, which differ from the ground state's."}, "notes": ["The gradients are for atoms at rest. Vzz is the tensor's principal value of largest size. A coupling is the size of eQVzz/h, for the isotope's tabulated quadrupole moment Q (Stone, IAEA, INDC(NDS)-0833, 2021). A site's number counts its element's sites in the structure's order.", "Spin–orbit coupling is left out, which can move the gradients at and beside Au. In our tests it moved some heavy elements' by next to nothing, and Bi's in Bi₂Se₃ by over half."], "caution": "Some of these results are doubtful; see the notes after them.", "structure": {"cell": {"a": 4.376, "b": 13.254, "c": 6.177}, "sites": [["Pd", "2a", 0, 0, 0], ["Pd", "4i", 0, 0.3388, 0], ["Pd", "4j", 0, 0.3304, 0.5], ["Au", "2d", 0, 0, 0.5], ["Ga", "4l", 0, 0.5, 0.2461], ["Ga", "8n", 0, 0.1708, 0.2442]], "relaxed_in": "r²SCAN", "starting_structure": "a calculated one from the Alexandria database"}, "values": {"sites": {"Pd1": {"Vzz_1e21_V_per_m2": 1.54, "asymmetry": 0.18, "isotope": "105Pd", "quadrupole_coupling_size_MHz": 24.6, "highest_NQR_line_MHz": 7.32}, "Pd2": {"Vzz_1e21_V_per_m2": -0.77, "asymmetry": 0.18, "isotope": "105Pd", "quadrupole_coupling_size_MHz": 12.3, "highest_NQR_line_MHz": 3.65}, "Pd3": {"Vzz_1e21_V_per_m2": null}, "Au": {"Vzz_1e21_V_per_m2": 2.29, "asymmetry": 0.39, "Vzz_axis": "along b", "isotope": "197Au", "quadrupole_coupling_size_MHz": 30.2, "highest_NQR_line_MHz": 15.5}, "Ga1": {"Vzz_1e21_V_per_m2": -0.76, "asymmetry": 0.4, "isotope": "69Ga", "quadrupole_coupling_size_MHz": 3.15, "highest_NQR_line_MHz": 1.62}, "Ga2": {"Vzz_1e21_V_per_m2": 2.23, "asymmetry": 0.16, "isotope": "69Ga", "quadrupole_coupling_size_MHz": 9.23, "highest_NQR_line_MHz": 4.64}}}, "ground_state": {"method": "r²SCAN", "program": "our DFT code", "energy_above_hull_meV_per_atom": 115, "magnetic_order": "none"}, "notes_on_the_results": {"notes": ["In 10²¹ V/m², Vzz comes out as −0.45 (asymmetry 0.65) at Pd3. That isn't given as a value, since it changes much with the k-points.", "At Au, a coarser mesh of k-points changes the gradient by 14%.", "By Löwdin's projections in our DFT code, Au's d orbitals hold 9.58 electrons, and dxy + dx²−y² − (dxz + dyz)/2 − dz² is −0.02, with z along the axis of Vzz. These counts move charge from anions to cations, so they compare only between sites with like neighbours, and to about 0.03 electron. A positive imbalance makes Vzz more positive, but uneven p orbitals, which aren't counted, often outweigh it.", "The gradient at Pd1 and Pd2 is what is left of large parts that cancel. In our repeats of gradients over 0.3 × 10²¹ V/m² that passed our other checks, our DFT code's and VASP's sizes differed by over a quarter at 3 of 36 sites of Pd.", "The gradient at Au is less sure than the known error says. Those of linear gold(I) were 11 to 38% too small, and those of square-planar gold(III) up to 1.9 mm/s off, most of all where the measured one is near zero.", "At Pd1, Pd2, Ga1 and Ga2, a coarser mesh of k-points may change the gradient by up to a quarter, or by 0.04 × 10²¹ V/m² where it is small.", "The remaining notes are on the crystal's structure and ground state.", "The crystal's relaxation began in space group C2/m with 12 atoms in the primitive cell, and ended within 0.03 Å of the higher symmetry of space group Cmmm."]}, "run_times": {"this_property": ["Our DFT code, r²SCAN single point with electric field gradients (12 atoms, 1,050 k-points): 62 s on 4 vCPUs (Intel Xeon).", "Our DFT code, r²SCAN single point with electric field gradients on a coarser k-mesh as a check (12 atoms, 480 k-points): 55 s on 4 vCPUs (Intel Xeon).", "Our DFT code, r²SCAN single point (12 atoms, 480 k-points): 44 s on 4 vCPUs (AMD EPYC).", "Together these used 11 vCPU-minutes."]}}